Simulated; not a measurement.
{"formula": "SrFe2As2", "space_group": "I4/mmm", "property": "a calculation that gave no result", "of": "relaxed structure and ground state", "method": {"name": "OFR2", "program": "VASP 6.6.1", "in_general": "The crystal is relaxed with density functional theory in VASP, a plane-wave PAW code, using OFR2, a meta-GGA functional that takes the density's Laplacian in place of the orbitals' kinetic energy, with spin. DFT starts from a learned potential's guess (PET-MAD or PET-OMat) where that lies near the starting structure, and from the starting structure too where the guess goes far. A few collinear magnetic orders are tried wherever a moment survives, and the relaxation keeps the starting symmetry unless such an order lowers it. All this is at 0 K, for perfectly ordered crystals, without zero-point energy, spin–orbit coupling, a Hubbard U or long-range dispersion forces. VASP gives the energies, forces and stresses, and our own optimiser moves the atoms and the cell, with the stress corrected for the finite cutoff. In our tests 14 of 17 magnets with up to four atoms gave a result, for 4 to 38 core-hours each, and most larger ones hadn't after three hours on 16 CPUs. Its stress missed its energy's slope by enough to move the volumes of elemental H, Mn and Fe by 4 to 5%, and its forces on Zr were noisy by up to 0.08 eV/Å. Two elements that it doesn't take here converged in it to energies that seem too low by over 0.1 eV per atom, and a compound could do the same."}, "notes": ["Its times may leave out other runs that it had begun."], "structure": {"relaxed_in": null, "starting_structure": "a measured one from the Crystallography Open Database", "before_relaxation": {"space_group": "I4/mmm", "cell": {"a": 3.924, "c": 12.364}, "sites": [["Sr", "2a", 0, 0, 0], ["Fe", "4d", 0, 0.5, 0.25], ["As", "4e", 0, 0, 0.36]]}}, "notes_on_the_results": {"notes": ["The electrons did not reach self-consistency."]}, "run_times": {"this_calculation": ["VASP, OFR2 single point (5 atoms, 75 k-points, spin-polarised, light settings): 8.5 min on 4 vCPUs (AMD EPYC).", "The learned potential PET-OMat, finite-difference Hessian to precondition DFT's relaxation (5 atoms): 12 s on 4 vCPUs (AMD EPYC).", "VASP, OFR2 relaxation, with its SCF unconverged, 2 runs (5 atoms, 243 k-points, spin-polarised): 26 min to 2.0 h each on 16 vCPUs (AMD EPYC).", "VASP, check of an input that wasn't run, unfinished: 1 s on 16 vCPUs (AMD EPYC).", "Together these used 39 vCPU-hours."]}}